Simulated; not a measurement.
{"formula": "Ba2SrRuO6", "space_group": "I4/m", "property": "lattice thermal conductivity", "of": {"temperature_K": 300}, "method": {"name": "the phonons' Boltzmann equation with three-phonon, four-phonon and isotope scattering but none by electrons or spins, and wave-like tunnelling between branches, on forces from r²SCAN", "program": "The DFT code, phono3py 4.13 and FourPhonon 1.3, with our own scripts for the force constants", "known_error": "In our test on six metals, against the lattice's part in published calculations that have the electrons' scattering, three came within 15% and three were about 2 to 4 times too high, and four carbides and nitrides that we checked for their high values were 4 to 9 times too high."}, "notes": ["The crystal is taken as perfectly ordered, and any mixing of its elements on one kind of site, as in a solid solution, would usually lower the conductivity, and greatly if their masses differ widely.", "The conductivity is a mean over directions, for the perfect lattice as it is at 0 K, whether or not that survives to this temperature.", "The force constants were fitted to the forces in 128 randomly displaced supercells, without the long-range forces of Born charges, which need a gap.", "The forces are those of the ferromagnetic state that was calculated, at 0 K. Heat that the spins carry is left out, and so is their scattering of phonons. That scattering would lower the lattice's part, above all where the spins are disordered.", "In r²SCAN the crystal has no gap, or one of under 0.1 eV. Heat that electrons carry, which is most of a good metal's, is left out, and so is their scattering of phonons. In our test, InAs, InSb and black phosphorus, whose calculated gaps are under 0.1 eV, came within 13% of their measured conductivities. Cu, TiC and θ-TaN came within 15% of the lattice's part in published calculations that have that scattering, but W was 4 times as high. Al was about 2 to 3.5 times as high as published even without it. TiN, HfN, TaC and NbC, which were checked for their high values, were 4 to 9 times as high as published lattice parts.", "The strongest bonds set the cubic forces' share, which says little of a loosely held atom.", "The carriers' medians are weighted by the heat that each mode carries, and that of the free path needn't be the product of the other two. These medians follow whichever modes still carry the heat, so more scattering can raise them.", "Branches are counted from the lowest at each wavevector.", "The phonons' mesh has 810 wavevectors, and a listed mode's share of the heat is that of all its equivalent wavevectors together. The modes nearest Γ also stand for the longer waves that the mesh misses, so their shares, and those of the lowest frequencies, depend on the mesh. The four-phonon rates are sampled at random, so the lifetime and share of a mode that is scattered mostly that way can be far off.", "Tunnelling between branches is in the conductivity, and is left out of the shares of the heat and of the medians.", "An element's sites are numbered in the order in which the structure lists them.", "The heat capacity and the diffusivity too are the vibrations' alone.", "The supercells' electrons are smeared by 0.2 eV, which weakens any anomaly that comes from the Fermi surface.", "Wavevectors q are in the reciprocal axes of the conventional cell.", "The remaining notes are on the crystal's structure and ground state.", "Without a U, r²SCAN can turn an insulating oxide or halide with moments into a metal.", "r²SCAN can give a metal moments that are too large, or that the real one lacks, and can choose the wrong order."], "caution": "Some of these results are doubtful; see the notes after them.", "structure": {"cell": {"a": 5.974, "c": 8.695}, "sites": [["Ba", "4d", 0, 0.5, 0.25], ["Sr", "2a", 0, 0, 0], ["Ru", "2b", 0, 0, 0.5], ["O", "4e", 0, 0, 0.276], ["O", "8h", 0.2307, 0.3293, 0]], "relaxed_in": "r²SCAN", "starting_structure": "a guess, made by putting other elements into another crystal's structure, and relaxing or resizing it with learned potentials"}, "values": {"conductivity_W_per_m_K": 1.0, "conductivity_by_axis_W_per_m_K": {"a": 1.0, "b": 1.0, "c": 1.0}, "isotopically_pure_conductivity_W_per_m_K": 1.0, "conductivity_in_100_nm_grains_W_per_m_K": 0.99, "conductivity_by_axis_within_one_100_nm_grain_W_per_m_K": {"a": 0.97, "b": 0.97, "c": 1.0}, "frequency_below_which_heat_is_carried_in_100_nm_grains_cm-1": {"50%": 113, "90%": 407}, "percent_of_heat_by_the_lowest_three_branches_in_100_nm_grains": 37, "lattice_thermal_diffusivity_mm2_per_s": 0.46, "isochoric_heat_capacity_MJ_per_m3_K": 2.25, "heat_carriers": {"median_free_path_nm": 1.3, "median_speed_km_per_s": 1.9, "median_lifetime_ps": 0.8, "percent_of_heat_capacity_that_carries_half_the_heat": 8.0}, "frequency_below_which_heat_is_carried_cm-1": {"50%": 109, "90%": 405}, "percent_of_heat_by_frequency_cm-1": {"0 to 100": 47, "100 to 200": 31, "200 to 300": 2, "300 to 400": 8, "400 to 500": 3, "500 to 600": 5, "over 600": 3}, "percent_of_heat_by_branch": {"1": 13, "2": 22, "3": 4, "4": 3, "5": 2, "6": 2, "7 to 30": 53}, "modes_that_carry_the_most_heat": [{"branch": 2, "at": "q = (1/9, 0, 0)", "equivalent_wavevectors": 4, "frequency_cm-1": 21, "speed_km_per_s": 3.6, "lifetime_ps": 15, "percent_of_heat": 6.2}, {"branch": 1, "at": "q = (1/9, 0, 1/5)", "equivalent_wavevectors": 8, "frequency_cm-1": 23, "speed_km_per_s": 3.0, "lifetime_ps": 3.3, "percent_of_heat": 1.9}, {"branch": 2, "at": "q = (1/9, 0, 1/5)", "equivalent_wavevectors": 8, "frequency_cm-1": 28, "speed_km_per_s": 3.2, "lifetime_ps": 2.8, "percent_of_heat": 1.8}, {"branch": 2, "at": "q = (1/9, 1/9, 1/5)", "equivalent_wavevectors": 8, "frequency_cm-1": 35, "speed_km_per_s": 2.6, "lifetime_ps": 4.7, "percent_of_heat": 1.8}, {"branch": 2, "at": "q = (2/9, 0, 0)", "equivalent_wavevectors": 4, "frequency_cm-1": 39, "speed_km_per_s": 2.9, "lifetime_ps": 6.5, "percent_of_heat": 1.3}, {"branch": 2, "at": "q = (1/9, 1/9, 0)", "equivalent_wavevectors": 4, "frequency_cm-1": 20, "speed_km_per_s": 2.7, "lifetime_ps": 4.7, "percent_of_heat": 1.0}, {"branch": 1, "at": "q = (1/9, 1/9, 1/5)", "equivalent_wavevectors": 8, "frequency_cm-1": 25, "speed_km_per_s": 2.4, "lifetime_ps": 2.4, "percent_of_heat": 0.8}, {"branch": 2, "at": "q = (1/9, 1/9, 2/5)", "equivalent_wavevectors": 8, "frequency_cm-1": 43, "speed_km_per_s": 2.6, "lifetime_ps": 2.3, "percent_of_heat": 0.7}], "heat_capacity_weighted_anharmonic_linewidth_percent_of_frequency": 6.7, "cubic_forces_at_classical_thermal_displacements_percent_of_harmonic": 16, "four_phonon_percent_of_heat_carrying_phonons_scattering": 27, "tunnelling_percent_of_conductivity": 32}, "ground_state": {"method": "r²SCAN", "program": "dft", "energy_above_hull_meV_per_atom": 2, "magnetic_order": "ferromagnetic", "kind_of_order_is_decided_in_this_method": false}, "notes_on_the_results": {"notes": ["The conductivity would be 41% higher without four-phonon scattering, and 1% lower in the relaxation-time approximation.", "Our own correction for the longest sound waves, which phono3py's mesh samples poorly, gives 4% of the conductivity.", "The grains' walls are taken to scatter every phonon. The conductivity in grains includes 0.33 W/(m K) of tunnelling, which was calculated again with the walls' scattering added to the modes' widths. The values by axis within one grain include tunnelling.", "Tunnelling isn't calculated again for the mean values without four-phonon scattering and with one isotope of each element, but is held at 0.33 W/(m K).", "By the fitted force constants, the lowest optical mode at Γ is 52 cm⁻¹, with 74% of its kinetic energy on O (42% on O1 and 32% on O2) and 26% on Ba; and the lowest mode of the waves that double the cell, at q = (1/2, 0, 1/2), is 37 cm⁻¹, with 59% of its kinetic energy on Ba, 30% on O (24% on O2) and 11% on Sr. Under 40 cm⁻¹ the fit can be off by tens of cm⁻¹, and can hide a weak instability. A mode can be low because its atoms are heavy, so these shares needn't show which atom is held most loosely.", "At 300 K its phonons are strongly damped. Heat then also shifts their frequencies, which is left out, and can change the value by a third or more.", "A separate calculation of its harmonic spectrum, by frozen waves, found no imaginary mode at its own wavevectors.", "The remaining notes are on the crystal's structure and ground state.", "The magnetic order is undecided, since the lowest states are too close to rank with confidence.", "The Ru ions lie on a symmetry axis and, by a rough count from the net moment, may have their d level partly filled. Uniform strains that split it led to no clearly lower state, but no run started from a Jahn–Teller distortion that alternates from ion to ion. So r²SCAN could have missed a gap that needs such a distortion, or an order of the orbitals or charges.", "The ground state leaves out spin–orbit coupling, which is strong on Ru, and can change or remove the moments, and with them the order and any gap."]}, "run_times": {"this_property": ["Drawing of randomly displaced supercells: 2 s on 4 vCPUs (AMD EPYC).", "r²SCAN single point, 132 runs (spin-polarised): from 20 s (30 atoms, 32 k-points) to 1.9 min (50 atoms, 72 k-points) on 16 vCPUs (AMD EPYC), summing to 85 min.", "phono3py and FourPhonon, phonon Boltzmann transport with three-phonon scattering and randomly sampled four-phonon processes, after a fit of force constants to given forces (10 atoms, 810 three-phonon q-points): 2.9 min on 16 vCPUs (AMD EPYC).", "Together these used 24 vCPU-hours."]}}